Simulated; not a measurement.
{"step": "CH3C(O)CC(CH)O* + O* → CH2C(O)CC(CH)O* + OH*", "face": "Ir(211)", "about": "Part of a network of reactions for the thermal atomic layer deposition of Ir on itself. The slab was cut from the crystal at rev-vdW-DF2's lattice (a = 3.859 Å), and is 8.5 Å thick, with its lowest 50% of atoms held. It has (111) terraces three atoms wide, between (100) steps. In rev-vdW-DF2's tests of this slab with Cl, CO and an adatom, a finer k-mesh than the energies' moved an energy of adsorption by up to 0.008 eV (0.4%), a wider cell (where the site was the same) by 0.009 eV (0.5%), and more held layers by 0.02 eV (1.2%), where the percentages are of those energies' mean size.", "method": "Plane-wave PAW DFT in our DFT code. rev-vdW-DF2 made the structures and vibrations, from starts that learned potentials proposed, and r²SCAN+rVV10, optB88-vdW and RPBE are single points on those structures. optB88-vdW is close kin to rev-vdW-DF2, so their agreement shows little, and RPBE has no dispersion, so it binds large fragments too weakly. A star marks what is adsorbed. Each fragment is alone in its cell on a clean face, where a film that grows is crowded and rough. Energies are electronic, with no zero-point energy unless they say so. The slab is Ir72, with its lowest 36 atoms held, in a cell of 1.09 nm² by 25 Å, with a dipole correction. Its k-mesh is 2×2 shifted for structures and 3×3 shifted for energies, which are extrapolated from a Gaussian smearing of 0.2 eV. Each energy had a search for lower electronic states. rev-vdW-DF2's also tested for a magnet, and the other methods have spin only where it found one. Wavenumbers are with the slab held still, so by the reduced mass the stretch of a bond to one of its atoms is too low, by up to about half where that atom is much the lighter. Reactants and products are each at their lowest found, and apart, from runs that aren't among those timed here. Atoms count as bonded within 1.22 times the sum of their covalent radii plus 0.1 Å, and hollows of different stacking aren't told apart.", "search": "The learned potential PET-MAD began 18 scans and 40 guesses with the bonds half made, and refined the lowest, which it also tried at 24 other places. Another learned potential climbed from 32 copies of the lowest tops. DFT tried 2 of the lowest paths, and a lower one may exist. Moves between sites and conformers are taken to be faster than the step. One calculator jumped between all these structures, which is the likely cause of any warning on its trajectory's energy.", "known_errors": ["Against 15 barriers of small molecules on Ru, Rh, Ir and NiAl, derived from measurements (three are those of functionals that match molecular beams, one of them RPBE), the mean absolute error was 0.41 eV (46% of the mean size) in rev-vdW-DF2, 0.50 (55%) in r²SCAN+rVV10, 0.35 (39%) in optB88-vdW and 0.16 (18%) in RPBE. On average rev-vdW-DF2 put the 7 from the gas 0.56 eV (77%) too low, the 5 splittings on the surface 0.29 eV (31%) too low and the 3 recombinations 0.28 eV (22%) too high. In rev-vdW-DF2, 29 differences between them of over 0.2 eV (0.87 on average) were 58% off, and 86% had the right sign. So rev-vdW-DF2 missed our pass mark (0.2 eV and 25%, with differences under 50% off and 85% right in sign). RPBE met it. Trends between faces are barely tested. No measured case had a halogen, a precursor or a large ligand, or was on Mo or a silicide.", "A random 162 steps were searched again on PET-MAD alone, about three times as hard and from another seed. In rev-vdW-DF2 its top was over 0.1 eV lower (about 14% of a typical barrier) in 24, and that much higher in 11. Only 10 of the lower ones were converged saddles that lead to the products, and those were at most 0.5 eV lower.", "As a test of the program alone, VASP made r²SCAN+rVV10 single points on the same structures for 1099 steps of smaller fragments without spin. Its barriers differed from our DFT code's by a mean 0.004 eV (0.6% of their mean size), and by at most 0.03."], "outcome": "The top is a saddle that was converged on DFT's forces, with a negative curvature along its mode. DFT relaxations from its two sides gave the structures before and after it. Those could stop at 0.05 eV/Å, so either may be a shelf and no true minimum.", "top_above_the_reactants_eV": {"rev-vdW-DF2": 1.26, "r²SCAN+rVV10": 1.36, "optB88-vdW": 1.32, "RPBE": 1.34, "range": "0.10 eV, 8% of their mean size (0.10 eV without RPBE)"}, "reaction_energy_eV": {"rev-vdW-DF2": -0.15, "r²SCAN+rVV10": -0.17, "optB88-vdW": -0.14, "RPBE": -0.13, "range": "0.04 eV, 27% of their mean size (0.03 eV without RPBE)", "signs": "agree"}, "rates": {"about": "By transition-state theory, at kT/h over the highest in free energy of the top and the two sides, with no tunnelling, diffusion or count of equivalent paths. Where two fragments meet, a constant is per site, and is to be multiplied by both coverages. The adsorbate's atoms vibrate harmonically on a rigid slab, with imaginary modes and those under 50 cm⁻¹ raised to that, which understates the entropy of what is loosely bound.", "°C": [200, 300, 400], "forward": {"rev-vdW-DF2_zero_point_change_to_the_top_eV": -0.15, "rev-vdW-DF2_prefactor_over_the_top_at_300_°C_per_s": "2.8e+12", "log10_rate_constant_per_s": {"rev-vdW-DF2": [0.6, 2.7, 4.2], "r²SCAN+rVV10": [-0.5, 1.8, 3.4], "optB88-vdW": [0.0, 2.2, 3.7], "RPBE": [-0.3, 2.0, 3.6], "range": [1.1, 0.9, 0.8], "range_without_RPBE": [1.1, 0.9, 0.8]}}, "backward": {"rev-vdW-DF2_zero_point_change_to_the_top_eV": -0.17, "rev-vdW-DF2_prefactor_over_the_top_at_300_°C_per_s": "5.5e+12", "log10_rate_constant_per_s": {"rev-vdW-DF2": [-0.5, 1.8, 3.5], "r²SCAN+rVV10": [-1.8, 0.8, 2.6], "optB88-vdW": [-1.0, 1.4, 3.1], "RPBE": [-1.1, 1.4, 3.1], "range": [1.3, 1.0, 0.9], "range_without_RPBE": [1.3, 1.0, 0.9]}}}, "in_rev-vdW-DF2": {"apart": {"CH3C(O)CC(CH)O*": "C to 2 Ir (×2); O to 1 Ir (×2)", "O*": "O to 2 Ir", "CH2C(O)CC(CH)O*": "C to 2 Ir (×2); C to 1 Ir; O to 1 Ir", "OH*": "O to 2 Ir"}, "along_the_path": {"before": {"eV_against_the_top_on_the_structures_mesh": -1.19, "parting_C7–H10_Å": 1.1, "forming_H10–O12_Å": 3.16, "bonded": "C to 2 Ir (×2); O to 1 Ir; O to 2 Ir"}, "top": {"eV_against_the_top_on_the_structures_mesh": 0.0, "parting_C7–H10_Å": 1.39, "forming_H10–O12_Å": 1.41, "bonded": "C to 2 Ir (×2); C to 1 Ir; O to 1 Ir; O to 2 Ir"}, "after": {"eV_against_the_top_on_the_structures_mesh": -1.34, "parting_C7–H10_Å": 2.67, "forming_H10–O12_Å": 0.98, "bonded": "C to 2 Ir (×2); C to 1 Ir; O to 1 Ir; O to 2 Ir"}}, "at_the_top": {"bonds_to_the_slab_Å": {"C1–Ir(s)": [2.06, 2.1], "C5–Ir(s)": [2.06, 2.1], "C7–Ir(s)": [2.45], "O11–Ir(s)": [2.11], "O12–Ir(s)": [2.0, 2.01]}, "own_bonds_Å": {"C1–C3": 1.5, "C3–O4": 1.23, "C3–C5": 1.51, "C5–C6": 1.49, "C6–C7": 1.47, "C7–H10": 1.39, "C6–O11": 1.28}, "bader_charge_e": -1.36, "bader_charges_e": {"C1": -0.26, "C3": 0.95, "O4": -1.08, "C5": -0.26, "C6": 0.8, "C7": -0.22, "O11": -1.05, "O12": -0.83}, "work_function_eV": {"clean": 5.53, "with_it": 5.76}, "d_band_centre_of_the_bonded_atoms_when_clean_eV": -2.03, "largest_move_of_a_slab_atom_Å": 0.15, "wavenumbers_cm-1": "1456i 69 148 163 186 256 285 303 330 330 382 390 435 509 541 571 613 668 697 710 834 870 891 932 944 1096 1154 1163 1229 1318 1365 1398 1600 2936 2986 3039", "structure_Å": "C1 0.00 0.00 0.82; H2 -0.45 0.78 1.45; C3 1.19 -0.60 1.51; O4 1.47 -0.28 2.67; C5 1.97 -1.64 0.76; C6 3.29 -2.05 1.30; C7 4.26 -1.04 1.75; H8 5.09 -1.52 2.29; H9 3.74 -0.28 2.36; H10 5.07 0.01 1.31; O11 3.61 -3.28 1.43; O12 5.95 1.08 1.50; Ir(s) 0.18 0.48 -1.21; Ir(s) -1.32 -1.35 -0.01; Ir(s) 2.27 -1.26 -1.28; Ir(s) 0.76 -3.11 -0.03; Ir(s) 4.71 -0.50 -0.60; Ir(s) 2.95 -4.74 0.05; Ir(s) 5.05 2.16 0.07; Ir(s) 7.17 0.40 0.06"}}, "run_times": ["a search for a fragment's poses with the learned potential PET-MAD (83 atoms): 1,118 s on 16 vCPUs (Intel Xeon).", "a search for a step's saddles with the learned potential PET-MAD (84 atoms): 1,724 s on 16 vCPUs (Intel Xeon).", "rev-vdW-DF2 search for a saddle and its ends in our DFT code, with the learned potential PET-MAD choosing the steps (84 atoms): 3,495 s on 16 vCPUs (AMD EPYC).", "rev-vdW-DF2 relaxation of a slab in our DFT code (72 atoms): 37 s on 16 vCPUs (AMD EPYC).", "rev-vdW-DF2 single point on a slab in our DFT code, with a search for lower electronic states, 3 runs (72 to 84 atoms): 23 to 737 s each on 16 vCPUs (AMD EPYC, Intel Xeon).", "r²SCAN+rVV10 single point on a slab in our DFT code, with a search for lower electronic states, 2 runs (72 to 84 atoms): 120 to 267 s each on 16 vCPUs (AMD EPYC).", "optB88-vdW single point on a slab in our DFT code, with a search for lower electronic states, 2 runs (72 to 84 atoms): 48 to 69 s each on 16 vCPUs (AMD EPYC).", "RPBE single point on a slab in our DFT code, with a search for lower electronic states, 2 runs (72 to 84 atoms): 37 to 54 s each on 16 vCPUs (AMD EPYC).", "searches for saddles and their ends with a learned potential, and not DFT (84 atoms): 10 s on one shared H100.", "rev-vdW-DF2 force constants of an adsorbate by finite differences in our DFT code, 2 runs (84 atoms): 599 to 1,642 s each on 16 vCPUs (AMD EPYC, Intel Xeon)."]}